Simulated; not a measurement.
{"formula": "Bi7Nb3O18", "space_group": "P1", "property": "point defect", "of": {"defect": "N on O's site", "site": ["O", "1a", 0.2405, 0.0745, 0.1568]}, "method": {"name": "r²SCAN supercell at one k-point, searched from several starting structures in PBEsol, corrected for its size, and set against HSE06's band edges", "program": "VASP 6.6.1, with our DFT code for the band edges and the permittivity, and pydefect 0.10.1 for the correction", "known_error": "Twenty-four acceptors' levels were 0.26 eV from measured ones on average, and mostly too deep; formation energies were 0.5 eV off for Schottky and Frenkel pairs, nearly all in halides, and a like calculation of neutral oxygen vacancies was 0.8 eV off."}, "notes": ["N₂ and O₂ are taken as no richer than at 1000 K and 1 bar, and all else is at 0 K.", "Only the nearest neighbours are listed, so longer bonds may be left out. In such a compound of Bi and Nb, HSE06's gap may be too wide as well as too narrow, and the levels' depths err with it. The edges' error also passes into the formation energies of charged states, and of those with a shallow or localised carrier."], "caution": "Some of these results are doubtful; see the notes after them.", "values": {"host_band_gap_eV": 3.25, "stable_charges": null, "transition_levels": [{"charges": "0/-1", "above_valence_band_eV": null, "below_conduction_band_eV": null}], "formation_energy_with_fermi_level_at_valence_band_top_eV": {"0": null, "-1": 4.57}, "formation_energy_with_fermi_level_in_mid_gap_eV": 2.94, "growth_for_these_energies": {"favours_the_defect": "most", "chemical_potentials_from_elements_at_0_K_eV": {"N": -1.03, "O": -2.15}, "in_equilibrium_with": ["elemental Bi", "N₂ gas at 1000 K and 1 bar", "solid Bi₄Nb₂O₁₁ (structure by analogy)"]}}, "structure": {"cell": {"a": 6.668, "b": 7.623, "c": 16.656, "alpha": 103.24, "beta": 94.14, "gamma": 89.88}, "sites": [["Bi", "1a", 0, 0, 0], ["Bi", "1a", 0.0015, 0.4763, 0.9748], ["Bi", "1a", 0.1232, 0.5371, 0.6171], ["Bi", "1a", 0.1406, 0.034, 0.585], ["Bi", "1a", 0.2925, 0.9032, 0.7952], ["Bi", "1a", 0.3558, 0.3866, 0.7932], ["Bi", "1a", 0.4653, 0.7543, 0.0148], ["Bi", "1a", 0.4717, 0.2506, 0.0156], ["Bi", "1a", 0.6207, 0.8027, 0.6151], ["Bi", "1a", 0.6341, 0.2884, 0.5858], ["Bi", "1a", 0.6558, 0.0942, 0.1995], ["Bi", "1a", 0.7116, 0.5876, 0.1878], ["Bi", "1a", 0.9094, 0.7052, 0.4107], ["Bi", "1a", 0.9807, 0.2176, 0.4032], ["Nb", "1a", 0.1827, 0.8373, 0.1869], ["Nb", "1a", 0.1871, 0.3336, 0.1899], ["Nb", "1a", 0.4289, 0.4612, 0.4153], ["Nb", "1a", 0.4283, 0.9552, 0.409], ["Nb", "1a", 0.828, 0.6408, 0.7931], ["Nb", "1a", 0.832, 0.1337, 0.7889], ["O", "1a", 0.1171, 0.5028, 0.4337], ["O", "1a", 0.1224, 0.9274, 0.4429], ["O", "1a", 0.1278, 0.5774, 0.7581], ["O", "1a", 0.1327, 0.1736, 0.7752], ["O", "1a", 0.1322, 0.5953, 0.1989], ["O", "1a", 0.1592, 0.312, 0.0578], ["O", "1a", 0.1628, 0.7367, 0.0595], ["O", "1a", 0.2405, 0.0745, 0.1568], ["O", "1a", 0.2865, 0.8257, 0.6622], ["O", "1a", 0.3016, 0.9282, 0.2965], ["O", "1a", 0.3054, 0.9779, 0.9635], ["O", "1a", 0.3088, 0.3613, 0.2959], ["O", "1a", 0.3125, 0.4678, 0.9316], ["O", "1a", 0.3326, 0.3179, 0.644], ["O", "1a", 0.3511, 0.217, 0.4355], ["O", "1a", 0.4593, 0.9723, 0.5348], ["O", "1a", 0.4656, 0.6941, 0.39], ["O", "1a", 0.4696, 0.562, 0.5333], ["O", "1a", 0.4891, 0.3628, 0.1545], ["O", "1a", 0.4911, 0.7858, 0.1557], ["O", "1a", 0.5519, 0.0939, 0.8005], ["O", "1a", 0.5569, 0.6995, 0.7945], ["O", "1a", 0.6403, 0.0342, 0.0708], ["O", "1a", 0.6926, 1.0045, 0.3986], ["O", "1a", 0.6964, 0.3936, 0.3994], ["O", "1a", 0.7347, 0.5231, 0.0625], ["O", "1a", 0.7759, 0.1363, 0.6702], ["O", "1a", 0.7879, 0.5348, 0.6638], ["O", "1a", 0.8018, 0.4079, 0.8187], ["O", "1a", 0.8816, 0.7772, 0.5374], ["O", "1a", 0.8963, 0.8797, 0.7609], ["O", "1a", 0.9068, 0.1592, 0.9102], ["O", "1a", 0.9094, 0.8968, 0.1963], ["O", "1a", 0.9101, 0.2941, 0.2004], ["O", "1a", 0.9254, 0.7499, 0.9043], ["O", "1a", 0.9693, 0.2602, 0.5312]], "relaxed_in": "r²SCAN", "starting_structure": "a guess, made by putting other elements into another crystal's structure, and relaxing or resizing it with learned potentials"}, "ground_state": {"method": "r²SCAN", "program": "our DFT code", "energy_above_hull_meV_per_atom": 1, "magnetic_order": "none"}, "notes_on_the_results": {"notes": ["Charges from +1 to −1 were calculated, in a supercell of 112 atoms whose images lie 10.1 Å apart. There, at one mean-value k-point, away from Γ, VASP relaxed nine defect structures with PBEsol, and then, with r²SCAN, the best at each charge that the defect held. A relaxation stops, often at its first step in the second functional, once it is predicted to gain under 4 meV more in the first or 8 meV in the second, and that gain is counted. One that runs out of steps may have up to 50 meV left. The size correction (after Kumagai and Oba) uses a static permittivity of 44 to 188 by axis. Of three sites it is on the one that is lowest at a charge of −1, by 0.17 and 0.17 eV in PBEsol. Its other charges were started only there, and on another site its levels may differ. Of the 36 sites that O has, only three were calculated.", "Aligned by the mean electrostatic potential, HSE06's valence-band top lies 0.46 eV below r²SCAN's, and its conduction-band bottom 0.32 eV above r²SCAN's, whose gap is 2.47 eV with the supercell's settings. These values leave out spin–orbit coupling, which hardly changes the ground state's gap. Unless it is said below, a deep level stays put while those edges move, so its depth changes by that edge's shift.", "The level (0/−1) isn't settled: at a charge of 0, the search for a trapped hole found only one that has at most a quarter of its orbital on any one atom, and whose depth this method can't give. Such a carrier can still be a small polaron that one atom shares with its neighbours. By r²SCAN or r²SCAN+rVV10, with the self-interaction taken out, most that we examined had over two thirds of their orbital on seven atoms.", "At a charge of −1, it has 2 Nb at 1.95 Å, where O had 2 Nb at 1.96 to 2.03 Å. At a charge of +1, it has 2 Nb at 1.94 Å, where O had 2 Nb at 1.96 to 2.03 Å.", "These further numbers aren't settled. At a charge of 0 the search for a trapped hole found one that is bound by 0.55 eV, but only 23% of it lies on its leading atom. The distortion that traps the hole costs 0.70 eV, so that its light would peak at 2.00 eV.", "At a charge of +1, but for the move of the valence-band top to HSE06's, holes are bound hardly more deeply than in the perfect crystal, if at all, and may lie on the host. So that charge isn't counted. Whether a charge more positive than 0 is stable isn't known, since that turns on an energy that this method can't give.", "These numbers aren't settled, and are only for information. The charges that came out stable are +1 and −1. With the Fermi level at the valence-band top, the formation energy came out at 2.96 eV at a charge of +1 and 4.56 eV or less at 0. A bound isn't a run's energy, but that of the next charge with a weakly bound carrier added. Counted from the valence-band top, the runs put the level (+1/−1) at 0.80 eV.", "The remaining notes are on the crystal's structure and ground state.", "Without spin–orbit coupling, a wide gap in r²SCAN of an oxide of Bi is typically within about 10% of the measured edge of absorption."]}, "run_times": {"this_property": ["Our DFT code, r²SCAN single point (56 atoms, 12 k-points): 19 s on 16 vCPUs (AMD EPYC).", "Our DFT code, HSE06 single point with band energies (56 atoms, 12 k-points, bands at 2 k-points): 11 min on 32 vCPUs (AMD EPYC).", "Our DFT code, r²SCAN single point with band energies (56 atoms, 32 k-points, bands at 4 k-points): 67 s on 16 vCPUs (Intel Xeon).", "Our DFT code, r²SCAN DFPT Γ-point phonons, permittivity and Born charges with their ground state (56 atoms, 24 k-points, further k-points of its own for the field's response): 92 min on 16 vCPUs (AMD EPYC).", "pydefect, finite-size charge corrections, 17 runs: 2 to 8 s each on 4 vCPUs, summing to 64 s.", "Its runs, timed or not, include those on the perfect crystal, and any on an element, but not those behind its hull of competing phases."]}}